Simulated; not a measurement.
{"formula": "Y3Al4", "space_group": "Immm", "property": "magnetic ground state among collinear orders", "method": {"name": "r²SCAN", "program": "dft", "known_error": "On metals with no moment on V to Ni or in an f shell in our tests, it told rightly whether a magnet has a net moment or is an antiferromagnet in 4 of 7, gave moments to 7 of 18 that have no magnetic order, and made weak magnets' moments several times too large. Its competing phases and elements may have used one too. Put on one zero, their energies agreed within 0.13 meV per atom in nine of ten, but about one magnetic run in fifty ended in another state."}, "notes": ["The moments are spins alone, and a site's is that within a sphere whose radius is about 0.4 of its atom's shortest bond.", "A label such as Y2 counts that element's sites, in the structure's order.", "The polarisation is averaged over about 0.1 eV.", "r²SCAN can give a metal moments that are too large, or that the real one lacks, and can choose the wrong order."], "caution": "Some of these results are doubtful; see the notes after them.", "structure": {"cell": {"a": 3.698, "b": 4.456, "c": 19.596}, "sites": [["Y", "2a", 0, 0, 0], ["Y", "4j", 0.5, 0, 0.3061], ["Al", "4i", 0, 0, 0.4339], ["Al", "4j", 0.5, 0, 0.1388]], "relaxed_in": "r²SCAN", "starting_structure": "a calculated one from the Alexandria database"}, "values": {"magnetic_order": "ferromagnetic", "kind_of_order_is_decided_in_this_method": false, "net_moment_μB_per_formula_unit": 0.99, "magnetisation_T": 0.071, "site_moments_μB": {"Y2": 0.19}, "spin_polarisation_at_fermi_level_percent": 22, "list_of_orders": [{"order": "parallel spins", "energy_meV_per_magnetic_atom": 0}, {"order": "spins opposed in all of the Y2–Y2 pairs at 7.62 Å", "energy_meV_per_magnetic_atom": 1.8}, {"order": "no moments", "energy_meV_per_magnetic_atom": 55}]}, "ground_state": {"method": "r²SCAN", "program": "dft", "energy_above_hull_meV_per_atom": 26}, "notes_on_the_results": {"notes": ["By their coarse meshes of k-points, the list's energies can be several meV off.", "The magnetic order is undecided, since the lowest states are too close to rank with confidence. One of them has opposed spins and no net moment, and the values are for another.", "This is the lowest state found from 11 collinear starts. The list's distances and energies, per magnetic atom, are from rougher runs with fewer k-points, on the structure relaxed from parallel spins. With the two compared states relaxed and with the full k-points, the best other state lies 0.6 meV per magnetic atom higher. The atoms that count as magnetic here are 2/3 of the Y."]}}